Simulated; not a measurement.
{"formula": "Y2ZnInAl", "space_group": "P2_1/m", "property": "Bader charges", "method": {"name": "r²SCAN, with Bader's analysis of the density", "program": "our DFT code", "known_error": "In our tests on over 100 crystals, our DFT code's and VASP's mean charges of an element differed by 0.01 e in the median, and by about 0.3 e at most, in perchlorates, where our DFT code's match a calculation with all the electrons."}, "notes": ["A Bader charge is not an oxidation state: in a salt it's usually smaller, and in an alloy it also counts how the atoms share the space.", "Our own script averages the atoms' charges, and gives any maximum of the density on a bond between two like atoms of a non-metal or metalloid to those atoms.", "Electrons between the atoms, as in an electride, count as an atom's unless the density has a maximum there."], "caution": "The crystal's structure or ground state is in some doubt; see the notes after the results.", "structure": {"cell": {"a": 7.509, "b": 4.396, "c": 7.55, "beta": 109.17}, "sites": [["Y", "2e", 0.0542, 0.25, 0.2012], ["Y", "2e", 0.6306, 0.25, 0.3779], ["Zn", "2e", 0.0696, 0.25, 0.586], ["In", "2e", 0.6603, 0.25, 0.8429], ["Al", "2e", 0.2986, 0.25, 0.9199]], "relaxed_in": "r²SCAN", "starting_structure": "a calculated one from the Alexandria database"}, "values": {"mean_charges_e": {"Y": 1.49, "Zn": -1.31, "In": -1.77, "Al": 0.09}, "mean_basin_volumes_Å3": {"Y": 18.5, "Zn": 24.8, "In": 35.9, "Al": 19.9}}, "ground_state": {"method": "r²SCAN", "program": "our DFT code", "energy_above_hull_meV_per_atom": 92, "magnetic_order": "ferromagnetic", "kind_of_order_is_decided_in_this_method": false}, "notes_on_the_results": {"notes": ["The remaining notes are on the crystal's structure and ground state.", "The magnetic order is undecided, since a rougher run with opposed spins, which are slight within the atomic spheres, ended near or below parallel spins and wasn't followed up. DFT often gives a metal weak moments that the real one lacks, so this one's may not be real."]}, "run_times": {"this_property": ["Our DFT code, r²SCAN single point with Bader charges (10 atoms, 384 k-points, spin-polarised): 84 s on 16 vCPUs (Intel Xeon)."]}}